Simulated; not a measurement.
{"material": "Ba on AlN(000-1)", "family": "contacts to nitride semiconductors", "design": {"semiconductor": "AlN", "face": "(000-1)", "contact": "Ba"}, "name": "Ba on AlN(000-1)", "semiconductor": "AlN", "semiconductor_face": "(000-1)", "contact": "Ba", "contact_structure": "bcc", "contact_space_group": "Im-3m", "spin": "none, so any magnetic order is left out", "terminating_element": null, "segregated_element": null, "method": "Periodic cells of alternating semiconductor and contact, each with two interfaces and its own orientation of the contact, which takes the strain. The learned potential PET-MAD chose each cell's endings and arrangement. Our DFT code then relaxed all but the semiconductor's middle in r²SCAN (PAW, 480 eV). A barrier joins r²SCAN's Fermi level to the bulk's HSE06 band edges through the electrostatic potential in that middle, with spin–orbit coupling in the valence edge. It is the named face's, and the interface energy is the mean of that face's and the opposite one's. The interface energy is against the bulk semiconductor and the strained contact, whose strain energy is the learned potential's, at the chemical potentials given, which are in the middle of any range that is left free, and against the pure element for any added atoms. That with no reservoir has each cell at the potentials that favour it least, of those that the two crystals allow. A relaxation has settled once its forces are under 0.12 eV/Å and the next step promises under 0.03 eV, or once they are under 0.35 eV/Å and two steps have gained under 0.03 eV.", "check_against_measurements": {"summary": "This method failed its comparison with measurements on such contacts. Against published electron barriers of 13 contacts on GaN and AlN, it was 1.16 eV off (root mean square), though studies of n-type and p-type layers differ by more than that among themselves. Within one study, the difference between two contacts was 1.00 eV off, which is worse than the 0.42 eV of predicting none. AlGaN₂, BN, most compounds and interface energies are unchecked. That comparison came before the search was made to favour stoichiometric faces, and a rerun of most of its cases was still worse than predicting none. The calculated gaps of GaN and AlN are 3.15 and 5.61 eV, against a measured 3.43 (Liu et al., MRS Proceedings) and 6.02 (Physical Review B 82, 075208, 2010). So these values are this method's, and aren't known to be a real contact's.", "properties": {}}, "notes": ["on this polar face the barrier is rough, as the potential's slope in the semiconductor's middle is followed in a straight line to the face", "every interface is clean and at 0 K; the search lets the outer 3 to 4 Å of each crystal mix, which for a reactive metal can take up most or all of the contact, as that may be only 11 Å thick", "the search is short and can miss the lowest arrangement, and the barriers have no image lowering or band bending", "the k-mesh is shifted to leave out the zone's centre, so states at a band's very edge aren't sampled; a negative barrier means that the Fermi level lies in the band, and its size is rough", "VASP supplied the band edges' small steps from the k-mesh to the true extrema, and the spin–orbit shift", "in choosing the cells, any more or less N than a stoichiometric face has was priced at whichever end of the semiconductor's range of chemical potentials favours it least", "the search could add or remove outer atoms, so the element that meets the contact needn't be the one that usually ends this face"], "caution": "Some of these results are doubtful; see the notes after them.", "electron_barrier_eV": 3.45, "hole_barrier_eV": 2.15, "hse06_band_gap_eV": 5.61, "interface_energy_J_per_m2": 1.52, "interface_energy_with_no_reservoir_J_per_m2": 1.52, "values_are": "means over the cells", "cells_without_a_result": 0, "barrier_standard_error_eV": 0.14, "barrier_standard_error_is": "from the 0.27 eV by which such a contact's cells usually scatter", "chemical_potentials_against_the_elements_eV": {"Al": -1.63, "N": -1.63, "Ba": 0.0}, "cells": [{"contact_face": "(110)", "contact_strains_percent": [-1.4, -6.6], "area_angstrom2": 66.8, "formula": "Al73Ba20N73", "electron_barrier_eV": 3.7, "hole_barrier_eV": 1.91, "interface_energy_J_per_m2": 1.46, "rough_electron_barrier_at_the_opposite_face_eV": 1.82, "k_mesh": [4, 4, 1], "largest_force_eV_per_angstrom": 0.114, "relaxation_settled": true, "thickest_mixed_layer_angstrom": 0.0, "contact_atoms": 20, "contact_atoms_over_3.6_angstrom_from_the_semiconductors": 12, "structure_from_the_learned_potential": {"lattice_angstrom": [[6.212, 5.38, 0.0], [-6.212, 5.38, 0.0], [3.07, -0.602, 40.58]], "species": ["Ba", "Ba", "Ba", "Ba", "Al", "N", "Al", "Al", "Al", "Al", "Al", "Al", "Al", "Al", "N", "N", "N", "N", "N", "N", "N", "N", "Al", "Al", "Al", "Al", "Al", "Al", "Al", "Al", "N", "N", "N", "N", "N", "N", "N", "N", "Al", "Al", "Al", "Al", "Al", "Al", "Al", "Al", "N", "N", "N", "N", "N", "N", "N", "N", "Al", "Al", "Al", "Al", "Al", "Al", "Al", "Al", "N", "N", "N", "N", "N", "N", "N", "N", "Al", "Al", "Al", "Al", "Al", "Al", "Al", "Al", "N", "N", "N", "N", "N", "N", "N", "N", "Al", "Al", "Al", "Al", "Al", "Al", "Al", "Al", "N", "N", "N", "N", "N", "N", "N", "N", "Al", "Al", "Al", "Al", "Al", "Al", "Al", "Al", "N", "N", "N", "N", "N", "N", "N", "N", "Al", "Al", "Al", "Al", "Al", "Al", "Al", "Al", "N", "N", "N", "N", "N", "N", "N", "N", "Al", "Al", "Al", "Al", "Al", "Al", "Al", "Al", "N", "N", "N", "N", "N", "N", "N", "N", "Ba", "Ba", "Ba", "Ba", "Ba", "Ba", "Ba", "Ba", "Ba", "Ba", "Ba", "Ba", "Ba", "Ba", "Ba", "Ba"], "cartesian_positions_angstrom": [[0.904, 4.077, -13.61], [2.359, 8.75, -13.513], [-1.655, 7.02, -13.234], [4.619, 5.993, -13.445], [-4.704, 6.33, -12.468], [3.095, 7.125, -11.58], [-0.047, 5.344, -10.35], [1.544, 2.627, -10.318], [-1.718, 2.563, -10.284], [-3.186, 5.413, -10.276], [3.086, 5.58, -10.252], [-6.09, 5.392, -10.261], [1.742, 7.917, -10.224], [-1.535, 8.116, -9.649], [-0.086, 3.52, -9.809], [3.085, 3.681, -9.786], [0.124, 8.919, -9.766], [-1.585, 6.278, -9.727], [4.745, 6.188, -9.614], [-3.098, 3.649, -9.601], [1.458, 6.197, -9.579], [-4.634, 6.302, -9.496], [-0.03, 3.562, -7.826], [3.022, 3.658, -7.773], [0.107, 9.004, -7.751], [-1.566, 6.197, -7.757], [4.688, 6.255, -7.723], [-3.092, 3.596, -7.71], [1.519, 6.255, -7.707], [-4.647, 6.292, -7.658], [-1.552, 8.09, -7.423], [1.533, 2.725, -7.179], [-1.546, 2.674, -7.179], [-0.027, 5.341, -7.179], [3.105, 5.398, -7.165], [1.572, 8.054, -7.157], [0.019, 10.747, -7.132], [-3.1, 5.38, -7.125], [-3.103, 5.38, -5.233], [-1.553, 8.074, -5.293], [-1.546, 2.688, -5.262], [-0.005, 5.364, -5.264], [1.56, 8.061, -5.248], [0.001, -0.002, -5.236], [1.543, 2.705, -5.259], [3.109, 5.385, -5.256], [-4.659, 6.285, -4.691], [3.118, 3.581, -4.72], [-3.103, 3.582, -4.686], [-1.548, 6.295, -4.714], [-0.009, 8.953, -4.711], [4.659, 6.276, -4.688], [-0.004, 3.586, -4.68], [1.548, 6.266, -4.695], [-4.659, 6.276, -2.781], [3.106, 3.586, -2.781], [-3.106, 3.586, -2.781], [-1.553, 6.276, -2.781], [0.0, 8.966, -2.781], [4.659, 6.276, -2.781], [0.0, 3.586, -2.781], [1.553, 6.276, -2.781], [-3.106, 5.38, -2.193], [-1.553, 8.069, -2.193], [-1.553, 2.69, -2.193], [0.0, 5.38, -2.193], [1.553, 8.069, -2.193], [0.0, 0.0, -2.193], [1.553, 2.69, -2.193], [3.106, 5.38, -2.193], [-3.106, 5.38, -0.294], [-1.553, 8.069, -0.294], [-1.553, 2.69, -0.294], [0.0, 5.38, -0.294], [1.553, 8.069, -0.294], [0.0, 0.0, -0.294], [1.553, 2.69, -0.294], [3.106, 5.38, -0.294], [-4.659, 6.276, 0.294], [3.106, 3.586, 0.294], [-3.106, 3.586, 0.294], [-1.553, 6.276, 0.294], [0.0, 8.966, 0.294], [4.659, 6.276, 0.294], [0.0, 3.586, 0.294], [1.553, 6.276, 0.294], [-4.659, 6.276, 2.193], [3.106, 3.586, 2.193], [-3.106, 3.586, 2.193], [-1.553, 6.276, 2.193], [0.0, 8.966, 2.193], [4.659, 6.276, 2.193], [0.0, 3.586, 2.193], [1.553, 6.276, 2.193], [-3.106, 5.38, 2.781], [-1.553, 8.069, 2.781], [-1.553, 2.69, 2.781], [0.0, 5.38, 2.781], [1.553, 8.069, 2.781], [0.0, 0.0, 2.781], [1.553, 2.69, 2.781], [3.106, 5.38, 2.781], [-3.106, 5.379, 4.683], [-1.552, 8.072, 4.68], [-1.553, 2.688, 4.683], [0.002, 5.377, 4.682], [1.554, 8.072, 4.68], [0.001, -0.001, 4.675], [1.555, 2.688, 4.684], [3.108, 5.378, 4.686], [-4.664, 6.272, 5.275], [3.107, 3.584, 5.28], [-3.107, 3.585, 5.276], [-1.552, 6.279, 5.264], [0.0, 8.969, 5.276], [4.666, 6.272, 5.274], [0.001, 3.581, 5.27], [1.553, 6.28, 5.268], [-1.546, 6.283, 7.156], [1.548, 6.286, 7.164], [0.001, 3.57, 7.168], [4.67, 6.27, 7.171], [-4.668, 6.272, 7.173], [0.001, 8.973, 7.173], [-3.111, 3.586, 7.177], [3.111, 3.584, 7.185], [-0.001, 5.368, 7.724], [3.107, 5.392, 7.734], [-3.104, 5.393, 7.737], [-1.56, 2.679, 7.75], [1.557, 2.678, 7.756], [-1.536, 8.07, 7.769], [1.541, 8.077, 7.772], [0.001, 10.751, 7.812], [-0.003, 5.319, 9.609], [3.078, 5.427, 9.616], [-3.071, 5.427, 9.617], [-1.598, 2.688, 9.648], [1.592, 2.683, 9.663], [-1.541, 8.055, 9.672], [1.551, 8.074, 9.678], [0.005, 10.743, 9.738], [3.122, 3.615, 10.214], [-0.004, 3.551, 10.239], [-3.116, 3.621, 10.236], [1.525, 6.267, 10.254], [-1.522, 6.263, 10.282], [4.65, 6.277, 10.363], [-4.648, 6.276, 10.366], [-0.003, 8.945, 10.451], [0.089, 6.739, 12.296], [-0.092, 2.274, 12.344], [3.977, 4.5, 12.345], [-3.864, 4.652, 12.392], [0.159, 9.475, 16.4], [-1.201, 5.259, 16.335], [3.242, 6.831, 16.188], [1.965, 2.632, 16.34], [-2.114, 8.787, 19.913], [-3.561, 4.768, 19.91], [0.977, 6.099, 19.9], [-0.554, 2.005, 19.75], [1.61, 2.882, 23.308], [0.327, 9.374, 23.298], [-1.478, 5.611, 23.949], [3.437, 6.692, 23.343]]}, "structure_relaxed_in_r2scan": {"lattice_angstrom": [[6.212, 5.38, 0.0], [-6.212, 5.38, 0.0], [3.259, -0.74, 41.076]], "species": ["Ba", "Ba", "Ba", "Ba", "Al", "N", "Al", "Al", "Al", "Al", "Al", "Al", "Al", "Al", "N", "N", "N", "N", "N", "N", "N", "N", "Al", "Al", "Al", "Al", "Al", "Al", "Al", "Al", "N", "N", "N", "N", "N", "N", "N", "N", "Al", "Al", "Al", "Al", "Al", "Al", "Al", "Al", "N", "N", "N", "N", "N", "N", "N", "N", "Al", "Al", "Al", "Al", "Al", "Al", "Al", "Al", "N", "N", "N", "N", "N", "N", "N", "N", "Al", "Al", "Al", "Al", "Al", "Al", "Al", "Al", "N", "N", "N", "N", "N", "N", "N", "N", "Al", "Al", "Al", "Al", "Al", "Al", "Al", "Al", "N", "N", "N", "N", "N", "N", "N", "N", "Al", "Al", "Al", "Al", "Al", "Al", "Al", "Al", "N", "N", "N", "N", "N", "N", "N", "N", "Al", "Al", "Al", "Al", "Al", "Al", "Al", "Al", "N", "N", "N", "N", "N", "N", "N", "N", "Al", "Al", "Al", "Al", "Al", "Al", "Al", "Al", "N", "N", "N", "N", "N", "N", "N", "N", "Ba", "Ba", "Ba", "Ba", "Ba", "Ba", "Ba", "Ba", "Ba", "Ba", "Ba", "Ba", "Ba", "Ba", "Ba", "Ba"], "cartesian_positions_angstrom": [[0.942, 3.952, -13.799], [2.209, 8.67, -13.623], [-1.769, 6.807, -13.566], [4.665, 6.06, -13.562], [-4.709, 6.256, -12.402], [3.122, 7.155, -11.584], [-0.03, 5.359, -10.398], [1.524, 2.643, -10.33], [-1.71, 2.57, -10.301], [-3.154, 5.395, -10.288], [3.095, 5.59, -10.283], [-6.119, 5.392, -10.265], [1.743, 7.936, -10.264], [-1.54, 8.105, -9.818], [-0.079, 3.533, -9.786], [3.081, 3.68, -9.787], [0.108, 8.927, -9.75], [-1.573, 6.276, -9.704], [4.734, 6.198, -9.596], [-3.094, 3.643, -9.586], [1.476, 6.215, -9.588], [-4.631, 6.301, -9.542], [-0.029, 3.571, -7.834], [3.046, 3.647, -7.795], [0.081, 8.986, -7.772], [-1.56, 6.223, -7.767], [4.684, 6.257, -7.726], [-3.094, 3.596, -7.718], [1.524, 6.258, -7.727], [-4.645, 6.29, -7.695], [-1.556, 8.09, -7.33], [1.54, 2.723, -7.184], [-1.545, 2.677, -7.165], [-0.023, 5.35, -7.168], [3.103, 5.392, -7.159], [1.565, 8.057, -7.152], [0.022, 10.744, -7.14], [-3.098, 5.385, -7.126], [-3.102, 5.383, -5.243], [-1.554, 8.075, -5.31], [-1.546, 2.689, -5.264], [-0.007, 5.368, -5.268], [1.556, 8.065, -5.254], [0.004, -0.005, -5.249], [1.546, 2.705, -5.272], [3.107, 5.381, -5.261], [-4.659, 6.286, -4.686], [3.114, 3.582, -4.705], [-3.103, 3.585, -4.68], [-1.548, 6.294, -4.7], [-0.008, 8.956, -4.697], [4.661, 6.274, -4.684], [-0.002, 3.586, -4.676], [1.549, 6.269, -4.688], [-4.659, 6.276, -2.781], [3.106, 3.586, -2.781], [-3.106, 3.586, -2.781], [-1.553, 6.276, -2.781], [0.0, 8.966, -2.781], [4.659, 6.276, -2.781], [0.0, 3.586, -2.781], [1.553, 6.276, -2.781], [-3.106, 5.38, -2.193], [-1.553, 8.069, -2.193], [-1.553, 2.69, -2.193], [0.0, 5.38, -2.193], [1.553, 8.069, -2.193], [0.0, 0.0, -2.193], [1.553, 2.69, -2.193], [3.106, 5.38, -2.193], [-3.106, 5.38, -0.294], [-1.553, 8.069, -0.294], [-1.553, 2.69, -0.294], [0.0, 5.38, -0.294], [1.553, 8.069, -0.294], [0.0, 0.0, -0.294], [1.553, 2.69, -0.294], [3.106, 5.38, -0.294], [-4.659, 6.276, 0.294], [3.106, 3.586, 0.294], [-3.106, 3.586, 0.294], [-1.553, 6.276, 0.294], [0.0, 8.966, 0.294], [4.659, 6.276, 0.294], [0.0, 3.586, 0.294], [1.553, 6.276, 0.294], [-4.659, 6.276, 2.193], [3.106, 3.586, 2.193], [-3.106, 3.586, 2.193], [-1.553, 6.276, 2.193], [0.0, 8.966, 2.193], [4.659, 6.276, 2.193], [0.0, 3.586, 2.193], [1.553, 6.276, 2.193], [-3.106, 5.38, 2.781], [-1.553, 8.069, 2.781], [-1.553, 2.69, 2.781], [0.0, 5.38, 2.781], [1.553, 8.069, 2.781], [0.0, 0.0, 2.781], [1.553, 2.69, 2.781], [3.106, 5.38, 2.781], [-3.107, 5.378, 4.688], [-1.553, 8.071, 4.684], [-1.554, 2.687, 4.687], [0.001, 5.377, 4.686], [1.553, 8.07, 4.684], [0.0, -0.002, 4.679], [1.554, 2.687, 4.688], [3.107, 5.378, 4.69], [-4.665, 6.271, 5.265], [3.107, 3.584, 5.27], [-3.107, 3.584, 5.267], [-1.553, 6.279, 5.255], [0.0, 8.968, 5.265], [4.665, 6.272, 5.265], [0.0, 3.581, 5.26], [1.553, 6.279, 5.259], [-1.547, 6.282, 7.156], [1.548, 6.283, 7.163], [0.001, 3.568, 7.166], [4.669, 6.268, 7.17], [-4.669, 6.27, 7.17], [0.001, 8.97, 7.17], [-3.112, 3.583, 7.178], [3.113, 3.583, 7.182], [-0.001, 5.366, 7.708], [3.108, 5.39, 7.724], [-3.105, 5.39, 7.72], [-1.558, 2.677, 7.738], [1.558, 2.677, 7.74], [-1.537, 8.069, 7.754], [1.54, 8.073, 7.756], [0.001, 10.748, 7.794], [-0.003, 5.319, 9.597], [3.078, 5.42, 9.613], [-3.073, 5.42, 9.605], [-1.596, 2.685, 9.643], [1.593, 2.684, 9.65], [-1.544, 8.052, 9.668], [1.55, 8.067, 9.672], [0.003, 10.738, 9.726], [3.122, 3.611, 10.196], [-0.001, 3.552, 10.216], [-3.117, 3.615, 10.206], [1.527, 6.261, 10.23], [-1.526, 6.257, 10.251], [4.652, 6.274, 10.336], [-4.648, 6.274, 10.331], [-0.002, 8.942, 10.418], [0.068, 6.703, 12.299], [-0.047, 2.25, 12.322], [3.962, 4.506, 12.357], [-3.857, 4.641, 12.381], [0.203, 9.578, 16.696], [-1.29, 5.508, 16.432], [3.31, 6.928, 16.453], [1.815, 2.8, 16.623], [-2.097, 8.916, 20.073], [-3.605, 4.883, 20.132], [1.003, 6.165, 20.138], [-0.613, 2.151, 20.086], [1.771, 2.787, 23.518], [0.255, 9.448, 23.606], [-1.365, 5.459, 24.02], [3.336, 6.771, 23.602]]}}, {"contact_face": "(110)", "contact_strains_percent": [6.2, -2.5], "area_angstrom2": 75.2, "formula": "Al81Ba22N81", "electron_barrier_eV": 3.45, "hole_barrier_eV": 2.16, "interface_energy_J_per_m2": 1.5, "rough_electron_barrier_at_the_opposite_face_eV": 2.03, "k_mesh": [4, 4, 1], "largest_force_eV_per_angstrom": 0.138, "relaxation_settled": true, "thickest_mixed_layer_angstrom": 1.2, "contact_atoms": 22, "contact_atoms_over_3.6_angstrom_from_the_semiconductors": 12, "structure_from_the_learned_potential": {"lattice_angstrom": [[6.212, 5.38, 0.0], [-4.659, 8.069, 0.0], [1.452, -2.09, 40.334]], "species": ["Ba", "Ba", "Ba", "Ba", "Al", "Ba", "Al", "Al", "Al", "Al", "Al", "Al", "Al", "N", "N", "N", "N", "N", "N", "N", "N", "N", "Al", "Al", "Al", "Al", "Al", "Al", "Al", "Al", "Al", "Al", "N", "N", "N", "N", "N", "N", "N", "N", "N", "Al", "Al", "Al", "Al", "Al", "Al", "Al", "Al", "Al", "N", "N", "N", "N", "N", "N", "N", "N", "N", "Al", "Al", "Al", "Al", "Al", "Al", "Al", "Al", "Al", "N", "N", "N", "N", "N", "N", "N", "N", "N", "Al", "Al", "Al", "Al", "Al", "Al", "Al", "Al", "Al", "N", "N", "N", "N", "N", "N", "N", "N", "N", "Al", "Al", "Al", "Al", "Al", "Al", "Al", "Al", "Al", "N", "N", "N", "N", "N", "N", "N", "N", "N", "Al", "Al", "Al", "Al", "Al", "Al", "Al", "Al", "Al", "N", "N", "N", "N", "N", "N", "N", "N", "N", "Al", "Al", "Al", "Al", "Al", "Al", "Al", "Al", "Al", "N", "N", "N", "N", "N", "N", "N", "N", "N", "Al", "Al", "Al", "Al", "Al", "Al", "Al", "Al", "Al", "N", "N", "N", "N", "N", "N", "N", "N", "N", "Ba", "Ba", "Ba", "Ba", "Ba", "Ba", "Ba", "Ba", "Ba", "Ba", "Ba", "Ba", "Ba", "Ba", "Ba", "Ba", "Ba"], "cartesian_positions_angstrom": [[-0.767, 3.945, -13.789], [3.001, 3.83, -13.381], [0.063, 8.344, -13.448], [0.117, 0.364, -12.7], [3.163, 7.16, -12.572], [3.085, 10.683, -11.368], [1.484, 2.713, -10.401], [-0.03, 10.806, -10.354], [3.135, 5.468, -10.286], [-1.537, 8.112, -10.285], [4.599, 8.008, -10.229], [1.635, 7.984, -10.212], [0.003, 5.386, -9.665], [3.046, 3.62, -9.787], [0.052, 8.99, -9.782], [-0.047, 3.555, -9.658], [-1.471, 6.39, -9.649], [1.43, 11.693, -9.659], [-3.089, 9.011, -9.654], [3.115, 8.854, -9.586], [1.59, 6.237, -9.55], [4.665, 6.28, -9.548], [-4.649, 8.072, -9.418], [3.105, 3.604, -7.819], [0.021, 8.953, -7.802], [-1.626, 6.312, -7.775], [3.114, 8.979, -7.761], [1.545, 11.521, -7.775], [-0.015, 3.525, -7.707], [-3.002, 9.036, -7.689], [1.591, 6.302, -7.657], [4.585, 6.319, -7.642], [-4.627, 8.065, -7.329], [-0.021, 5.37, -7.268], [-0.036, 10.734, -7.2], [1.573, 2.725, -7.165], [-1.521, 8.082, -7.167], [1.552, 8.091, -7.15], [3.103, 10.752, -7.149], [3.103, 5.352, -7.13], [-1.562, 2.701, -7.109], [-3.106, 5.377, -5.256], [-1.535, 8.07, -5.255], [-0.011, 10.752, -5.275], [-1.558, 2.7, -5.222], [-0.01, 5.381, -5.282], [1.55, 8.085, -5.248], [0.011, -0.011, -5.291], [1.562, 2.703, -5.248], [3.104, 5.36, -5.231], [1.546, 11.66, -4.716], [-3.11, 8.963, -4.721], [3.11, 3.577, -4.676], [3.102, 8.969, -4.673], [-1.55, 6.276, -4.699], [0.0, 8.972, -4.68], [4.673, 6.265, -4.713], [0.005, 3.596, -4.696], [1.545, 6.274, -4.71], [1.553, 11.656, -2.781], [-3.106, 8.966, -2.781], [3.106, 3.586, -2.781], [3.106, 8.966, -2.781], [-1.553, 6.276, -2.781], [0.0, 8.966, -2.781], [4.659, 6.276, -2.781], [0.0, 3.586, -2.781], [1.553, 6.276, -2.781], [-3.106, 5.38, -2.193], [-1.553, 8.069, -2.193], [0.0, 10.759, -2.193], [-1.553, 2.69, -2.193], [0.0, 5.38, -2.193], [1.553, 8.069, -2.193], [0.0, 0.0, -2.193], [1.553, 2.69, -2.193], [3.106, 5.38, -2.193], [-3.106, 5.38, -0.294], [-1.553, 8.069, -0.294], [0.0, 10.759, -0.294], [-1.553, 2.69, -0.294], [0.0, 5.38, -0.294], [1.553, 8.069, -0.294], [0.0, 0.0, -0.294], [1.553, 2.69, -0.294], [3.106, 5.38, -0.294], [1.553, 11.656, 0.294], [-3.106, 8.966, 0.294], [3.106, 3.586, 0.294], [3.106, 8.966, 0.294], [-1.553, 6.276, 0.294], [0.0, 8.966, 0.294], [4.659, 6.276, 0.294], [0.0, 3.586, 0.294], [1.553, 6.276, 0.294], [1.553, 11.656, 2.193], [-3.106, 8.966, 2.193], [3.106, 3.586, 2.193], [3.106, 8.966, 2.193], [-1.553, 6.276, 2.193], [0.0, 8.966, 2.193], [4.659, 6.276, 2.193], [0.0, 3.586, 2.193], [1.553, 6.276, 2.193], [-3.106, 5.38, 2.781], [-1.553, 8.069, 2.781], [0.0, 10.759, 2.781], [-1.553, 2.69, 2.781], [0.0, 5.38, 2.781], [1.553, 8.069, 2.781], [0.0, 0.0, 2.781], [1.553, 2.69, 2.781], [3.106, 5.38, 2.781], [-3.104, 5.38, 4.679], [-1.55, 8.068, 4.68], [0.003, 10.755, 4.68], [-1.554, 2.691, 4.676], [-0.003, 5.383, 4.678], [1.552, 8.073, 4.678], [0.001, -0.001, 4.68], [1.551, 2.689, 4.679], [3.108, 5.382, 4.679], [1.557, 11.652, 5.278], [-3.104, 8.962, 5.272], [3.106, 3.584, 5.261], [3.105, 8.966, 5.282], [-1.557, 6.276, 5.287], [0.0, 8.962, 5.288], [4.662, 6.281, 5.277], [-0.006, 3.59, 5.272], [1.55, 6.28, 5.267], [3.107, 3.581, 7.147], [1.552, 6.285, 7.154], [-0.016, 3.595, 7.162], [-3.1, 8.954, 7.162], [1.561, 11.648, 7.171], [4.659, 6.286, 7.172], [3.108, 8.966, 7.176], [-1.559, 6.281, 7.186], [0.0, 8.964, 7.189], [1.54, 2.686, 7.719], [3.099, 5.376, 7.719], [0.003, 10.766, 7.753], [1.556, 13.444, 7.754], [0.002, 5.391, 7.762], [1.563, 8.07, 7.786], [-1.553, 8.068, 7.794], [4.654, 8.08, 7.791], [3.109, 10.748, 7.802], [1.503, 2.692, 9.584], [3.09, 5.34, 9.594], [6.17, 5.394, 9.632], [-0.002, 10.787, 9.642], [0.042, 5.419, 9.647], [1.564, 8.038, 9.681], [-3.087, 5.355, 9.702], [-1.524, 8.077, 9.71], [-1.542, 2.69, 9.706], [3.08, 3.572, 10.23], [4.632, 6.255, 10.248], [0.013, 9.001, 10.294], [0.014, 3.611, 10.303], [1.587, 6.265, 10.322], [-3.119, 8.984, 10.32], [1.564, 11.648, 10.339], [-1.558, 6.276, 10.364], [3.108, 8.948, 10.452], [-3.484, 7.444, 12.307], [1.253, 9.569, 12.377], [3.317, 6.521, 12.368], [-0.878, 4.773, 12.425], [2.414, 2.653, 12.424], [-1.086, 7.985, 16.289], [1.235, 3.974, 16.618], [3.225, 8.554, 16.476], [0.753, 12.524, 16.242], [-2.065, 5.538, 19.84], [0.172, 1.346, 19.914], [2.144, 6.461, 20.007], [-0.19, 10.391, 19.974], [3.104, 8.853, 23.655], [0.448, 12.764, 23.871], [1.124, 3.927, 23.058], [-1.35, 7.835, 23.344]]}, "structure_relaxed_in_r2scan": {"lattice_angstrom": [[6.212, 5.38, 0.0], [-4.659, 8.069, 0.0], [1.634, -2.233, 40.686]], "species": ["Ba", "Ba", "Ba", "Ba", "Al", "Ba", "Al", "Al", "Al", "Al", "Al", "Al", "Al", "N", "N", "N", "N", "N", "N", "N", "N", "N", "Al", "Al", "Al", "Al", "Al", "Al", "Al", "Al", "Al", "Al", "N", "N", "N", "N", "N", "N", "N", "N", "N", "Al", "Al", "Al", "Al", "Al", "Al", "Al", "Al", "Al", "N", "N", "N", "N", "N", "N", "N", "N", "N", "Al", "Al", "Al", "Al", "Al", "Al", "Al", "Al", "Al", "N", "N", "N", "N", "N", "N", "N", "N", "N", "Al", "Al", "Al", "Al", "Al", "Al", "Al", "Al", "Al", "N", "N", "N", "N", "N", "N", "N", "N", "N", "Al", "Al", "Al", "Al", "Al", "Al", "Al", "Al", "Al", "N", "N", "N", "N", "N", "N", "N", "N", "N", "Al", "Al", "Al", "Al", "Al", "Al", "Al", "Al", "Al", "N", "N", "N", "N", "N", "N", "N", "N", "N", "Al", "Al", "Al", "Al", "Al", "Al", "Al", "Al", "Al", "N", "N", "N", "N", "N", "N", "N", "N", "N", "Al", "Al", "Al", "Al", "Al", "Al", "Al", "Al", "Al", "N", "N", "N", "N", "N", "N", "N", "N", "N", "Ba", "Ba", "Ba", "Ba", "Ba", "Ba", "Ba", "Ba", "Ba", "Ba", "Ba", "Ba", "Ba", "Ba", "Ba", "Ba", "Ba"], "cartesian_positions_angstrom": [[-0.747, 3.937, -13.82], [3.013, 3.823, -13.518], [0.08, 8.443, -13.533], [0.167, 0.383, -12.834], [3.148, 7.14, -12.573], [3.067, 10.698, -11.41], [1.501, 2.708, -10.422], [-0.035, 10.798, -10.377], [3.136, 5.444, -10.322], [-1.55, 8.115, -10.338], [4.628, 8.014, -10.259], [1.628, 8.0, -10.233], [0.011, 5.389, -9.817], [3.052, 3.616, -9.76], [0.045, 8.98, -9.756], [-0.031, 3.566, -9.646], [-1.46, 6.386, -9.662], [1.433, 11.674, -9.647], [-3.098, 9.01, -9.64], [3.128, 8.842, -9.608], [1.591, 6.238, -9.583], [4.658, 6.278, -9.566], [-4.655, 8.061, -9.488], [3.105, 3.601, -7.828], [0.017, 8.949, -7.818], [-1.605, 6.301, -7.803], [3.118, 8.975, -7.788], [1.547, 11.526, -7.788], [-0.011, 3.55, -7.726], [-3.016, 9.027, -7.716], [1.576, 6.291, -7.696], [4.589, 6.319, -7.676], [-4.639, 8.062, -7.3], [-0.017, 5.377, -7.214], [-0.034, 10.733, -7.185], [1.568, 2.72, -7.155], [-1.529, 8.077, -7.162], [1.555, 8.082, -7.153], [3.109, 10.751, -7.15], [3.101, 5.36, -7.132], [-1.555, 2.701, -7.112], [-3.104, 5.376, -5.266], [-1.539, 8.069, -5.267], [-0.011, 10.75, -5.281], [-1.556, 2.699, -5.236], [-0.009, 5.382, -5.283], [1.551, 8.08, -5.262], [0.009, -0.011, -5.306], [1.56, 2.701, -5.257], [3.103, 5.364, -5.244], [1.546, 11.659, -4.704], [-3.11, 8.962, -4.706], [3.109, 3.58, -4.67], [3.103, 8.968, -4.667], [-1.552, 6.277, -4.685], [0.0, 8.968, -4.673], [4.672, 6.266, -4.7], [0.004, 3.594, -4.682], [1.548, 6.275, -4.692], [1.553, 11.656, -2.781], [-3.106, 8.966, -2.781], [3.106, 3.586, -2.781], [3.106, 8.966, -2.781], [-1.553, 6.276, -2.781], [0.0, 8.966, -2.781], [4.659, 6.276, -2.781], [0.0, 3.586, -2.781], [1.553, 6.276, -2.781], [-3.106, 5.38, -2.193], [-1.553, 8.069, -2.193], [0.0, 10.759, -2.193], [-1.553, 2.69, -2.193], [0.0, 5.38, -2.193], [1.553, 8.069, -2.193], [0.0, 0.0, -2.193], [1.553, 2.69, -2.193], [3.106, 5.38, -2.193], [-3.106, 5.38, -0.294], [-1.553, 8.069, -0.294], [0.0, 10.759, -0.294], [-1.553, 2.69, -0.294], [0.0, 5.38, -0.294], [1.553, 8.069, -0.294], [0.0, 0.0, -0.294], [1.553, 2.69, -0.294], [3.106, 5.38, -0.294], [1.553, 11.656, 0.294], [-3.106, 8.966, 0.294], [3.106, 3.586, 0.294], [3.106, 8.966, 0.294], [-1.553, 6.276, 0.294], [0.0, 8.966, 0.294], [4.659, 6.276, 0.294], [0.0, 3.586, 0.294], [1.553, 6.276, 0.294], [1.553, 11.656, 2.193], [-3.106, 8.966, 2.193], [3.106, 3.586, 2.193], [3.106, 8.966, 2.193], [-1.553, 6.276, 2.193], [0.0, 8.966, 2.193], [4.659, 6.276, 2.193], [0.0, 3.586, 2.193], [1.553, 6.276, 2.193], [-3.106, 5.38, 2.781], [-1.553, 8.069, 2.781], [0.0, 10.759, 2.781], [-1.553, 2.69, 2.781], [0.0, 5.38, 2.781], [1.553, 8.069, 2.781], [0.0, 0.0, 2.781], [1.553, 2.69, 2.781], [3.106, 5.38, 2.781], [-3.105, 5.38, 4.685], [-1.551, 8.068, 4.687], [0.001, 10.756, 4.688], [-1.555, 2.691, 4.684], [-0.004, 5.383, 4.686], [1.551, 8.073, 4.685], [-0.0, -0.001, 4.687], [1.55, 2.689, 4.686], [3.107, 5.381, 4.687], [1.556, 11.653, 5.265], [-3.104, 8.962, 5.26], [3.106, 3.584, 5.252], [3.105, 8.968, 5.267], [-1.557, 6.277, 5.273], [-0.001, 8.964, 5.274], [4.661, 6.28, 5.266], [-0.005, 3.59, 5.259], [1.55, 6.28, 5.255], [3.106, 3.582, 7.153], [1.553, 6.284, 7.155], [-0.014, 3.593, 7.164], [-3.1, 8.954, 7.164], [1.559, 11.648, 7.172], [4.658, 6.286, 7.178], [3.11, 8.967, 7.175], [-1.561, 6.282, 7.186], [-0.001, 8.966, 7.191], [1.541, 2.685, 7.706], [3.098, 5.376, 7.707], [0.002, 10.767, 7.738], [1.557, 13.443, 7.737], [0.001, 5.391, 7.738], [1.562, 8.071, 7.757], [-1.554, 8.07, 7.775], [4.655, 8.08, 7.768], [3.106, 10.75, 7.777], [1.503, 2.692, 9.585], [3.087, 5.344, 9.597], [6.174, 5.39, 9.628], [-0.007, 10.786, 9.644], [0.04, 5.416, 9.632], [1.566, 8.036, 9.663], [-3.092, 5.354, 9.695], [-1.531, 8.076, 9.708], [-1.541, 2.696, 9.701], [3.076, 3.572, 10.201], [4.637, 6.258, 10.204], [0.015, 8.994, 10.244], [0.013, 3.613, 10.266], [1.581, 6.268, 10.282], [-3.121, 8.981, 10.287], [1.56, 11.648, 10.302], [-1.557, 6.275, 10.313], [3.106, 8.946, 10.388], [-3.516, 7.441, 12.339], [1.236, 9.511, 12.39], [3.378, 6.522, 12.4], [-0.804, 4.86, 12.45], [2.403, 2.654, 12.445], [-1.161, 7.942, 16.531], [1.189, 3.896, 16.647], [3.213, 8.607, 16.646], [0.798, 12.664, 16.484], [-2.178, 5.569, 20.054], [0.086, 1.477, 20.209], [2.123, 6.359, 20.098], [-0.193, 10.418, 20.153], [3.201, 8.717, 23.724], [0.61, 12.678, 24.047], [1.053, 3.964, 23.432], [-1.306, 7.841, 23.482]]}}, {"contact_face": "(110)", "contact_strains_percent": [6.2, 1.1], "area_angstrom2": 58.5, "formula": "Al63Ba16N63", "electron_barrier_eV": 3.47, "hole_barrier_eV": 2.14, "interface_energy_J_per_m2": 1.55, "rough_electron_barrier_at_the_opposite_face_eV": 0.95, "k_mesh": [6, 4, 1], "largest_force_eV_per_angstrom": 0.113, "relaxation_settled": true, "thickest_mixed_layer_angstrom": 0.0, "contact_atoms": 16, "contact_atoms_over_3.6_angstrom_from_the_semiconductors": 9, "structure_from_the_learned_potential": {"lattice_angstrom": [[4.659, 2.69, 0.0], [-7.765, 8.069, 0.0], [-0.925, 3.387, 39.742]], "species": ["Ba", "Ba", "Ba", "Al", "Al", "Al", "Al", "Al", "N", "N", "N", "N", "N", "N", "N", "Al", "Al", "Al", "Al", "Al", "Al", "Al", "Al", "Al", "N", "N", "N", "N", "N", "N", "N", "Al", "Al", "Al", "Al", "Al", "Al", "Al", "N", "N", "N", "N", "N", "N", "N", "Al", "Al", "Al", "Al", "Al", "Al", "Al", "N", "N", "N", "N", "N", "N", "N", "Al", "Al", "Al", "Al", "Al", "Al", "Al", "N", "N", "N", "N", "N", "N", "N", "Al", "Al", "Al", "Al", "Al", "Al", "Al", "N", "N", "N", "N", "N", "N", "N", "Al", "Al", "Al", "Al", "Al", "Al", "Al", "N", "N", "N", "N", "N", "N", "N", "Al", "Al", "Al", "Al", "Al", "Al", "Al", "N", "N", "N", "N", "N", "N", "N", "Al", "Al", "Al", "Al", "Al", "Al", "Al", "N", "N", "N", "N", "N", "N", "N", "Ba", "Ba", "Ba", "Ba", "Ba", "Ba", "Ba", "Ba", "Ba", "Ba", "Ba", "Ba", "Ba"], "cartesian_positions_angstrom": [[-0.924, 1.261, -13.346], [-0.299, 5.729, -12.73], [-4.512, 7.657, -12.737], [-3.097, 5.366, -10.472], [-1.556, 8.082, -10.471], [1.545, 2.684, -10.442], [-3.078, 10.724, -10.35], [-1.57, 2.731, -10.353], [3.106, 3.586, -9.73], [-1.562, 6.289, -9.651], [-4.652, 6.259, -9.646], [1.533, 0.92, -9.636], [0.012, 3.554, -9.634], [-3.086, 3.617, -9.605], [-3.069, 8.967, -9.606], [0.011, 5.375, -9.47], [-4.655, 8.078, -9.47], [3.091, 3.578, -7.813], [-1.645, 6.332, -7.735], [-4.656, 6.167, -7.732], [1.472, 0.954, -7.71], [0.009, 3.485, -7.709], [-3.01, 3.628, -7.698], [-3.022, 9.028, -7.698], [-4.659, 8.062, -7.336], [-0.006, 5.381, -7.337], [-1.542, 2.653, -7.149], [-0.025, 0.027, -7.149], [1.575, 2.701, -7.142], [-3.102, 5.38, -7.123], [-1.55, 8.07, -7.123], [-4.661, 8.07, -5.286], [-3.104, 5.381, -5.225], [-1.55, 8.069, -5.225], [-1.55, 2.674, -5.242], [-0.0, 5.377, -5.286], [-0.011, 0.01, -5.242], [1.568, 2.697, -5.239], [1.561, 0.891, -4.714], [-4.658, 6.291, -4.703], [-3.118, 8.962, -4.714], [-3.115, 3.577, -4.714], [-1.539, 6.268, -4.702], [3.108, 3.586, -4.671], [-0.0, 3.595, -4.714], [1.553, 0.897, -2.781], [-4.659, 6.276, -2.781], [-3.106, 8.966, -2.781], [-3.106, 3.586, -2.781], [-1.553, 6.276, -2.781], [3.106, 3.586, -2.781], [0.0, 3.586, -2.781], [-4.659, 8.069, -2.193], [-3.106, 5.38, -2.193], [-1.553, 8.069, -2.193], [-1.553, 2.69, -2.193], [0.0, 5.38, -2.193], [0.0, 0.0, -2.193], [1.553, 2.69, -2.193], [-4.659, 8.069, -0.294], [-3.106, 5.38, -0.294], [-1.553, 8.069, -0.294], [-1.553, 2.69, -0.294], [0.0, 5.38, -0.294], [0.0, 0.0, -0.294], [1.553, 2.69, -0.294], [1.553, 0.897, 0.294], [-4.659, 6.276, 0.294], [-3.106, 8.966, 0.294], [-3.106, 3.586, 0.294], [-1.553, 6.276, 0.294], [3.106, 3.586, 0.294], [0.0, 3.586, 0.294], [1.553, 0.897, 2.193], [-4.659, 6.276, 2.193], [-3.106, 8.966, 2.193], [-3.106, 3.586, 2.193], [-1.553, 6.276, 2.193], [3.106, 3.586, 2.193], [0.0, 3.586, 2.193], [-4.659, 8.069, 2.781], [-3.106, 5.38, 2.781], [-1.553, 8.069, 2.781], [-1.553, 2.69, 2.781], [0.0, 5.38, 2.781], [0.0, 0.0, 2.781], [1.553, 2.69, 2.781], [-4.66, 8.072, 4.678], [-3.104, 5.376, 4.676], [-1.554, 8.071, 4.676], [-1.549, 2.686, 4.68], [0.003, 5.376, 4.678], [-0.001, 0.004, 4.679], [1.555, 2.691, 4.685], [1.551, 0.897, 5.284], [-4.658, 6.276, 5.263], [-3.109, 8.972, 5.272], [-3.102, 3.58, 5.274], [-1.551, 6.275, 5.264], [3.107, 3.586, 5.293], [-0.0, 3.584, 5.284], [-4.66, 6.276, 7.149], [-1.553, 6.272, 7.149], [-3.111, 8.981, 7.162], [-3.094, 3.574, 7.165], [-0.001, 3.586, 7.179], [-6.213, 8.965, 7.179], [3.11, 3.588, 7.194], [-1.562, 8.07, 7.728], [-3.108, 5.371, 7.734], [-4.652, 8.067, 7.756], [0.003, 5.387, 7.761], [1.55, 2.688, 7.782], [0.003, 0.005, 7.802], [-1.546, 2.688, 7.803], [-1.58, 8.041, 9.601], [-3.143, 5.373, 9.61], [-4.632, 8.034, 9.64], [-0.011, 5.42, 9.646], [1.535, 2.677, 9.665], [-1.509, 2.698, 9.712], [0.031, 0.027, 9.715], [-4.676, 6.247, 10.255], [-1.582, 6.28, 10.264], [-6.161, 8.952, 10.331], [-3.093, 8.965, 10.338], [-3.094, 3.595, 10.345], [0.013, 3.638, 10.342], [3.085, 3.571, 10.374], [1.455, 4.518, 12.289], [-4.668, 9.695, 12.291], [-2.077, 5.126, 12.451], [-5.881, 6.265, 12.47], [0.413, 6.218, 16.336], [-0.057, 1.685, 15.884], [-3.655, 7.873, 16.351], [-1.84, 4.724, 19.688], [2.309, 2.943, 19.53], [-5.974, 6.514, 19.768], [0.498, 6.041, 23.021], [0.015, 1.539, 23.124], [-3.647, 7.877, 23.222]]}, "structure_relaxed_in_r2scan": {"lattice_angstrom": [[4.659, 2.69, 0.0], [-7.765, 8.069, 0.0], [-0.864, 3.42, 40.287]], "species": ["Ba", "Ba", "Ba", "Al", "Al", "Al", "Al", "Al", "N", "N", "N", "N", "N", "N", "N", "Al", "Al", "Al", "Al", "Al", "Al", "Al", "Al", "Al", "N", "N", "N", "N", "N", "N", "N", "Al", "Al", "Al", "Al", "Al", "Al", "Al", "N", "N", "N", "N", "N", "N", "N", "Al", "Al", "Al", "Al", "Al", "Al", "Al", "N", "N", "N", "N", "N", "N", "N", "Al", "Al", "Al", "Al", "Al", "Al", "Al", "N", "N", "N", "N", "N", "N", "N", "Al", "Al", "Al", "Al", "Al", "Al", "Al", "N", "N", "N", "N", "N", "N", "N", "Al", "Al", "Al", "Al", "Al", "Al", "Al", "N", "N", "N", "N", "N", "N", "N", "Al", "Al", "Al", "Al", "Al", "Al", "Al", "N", "N", "N", "N", "N", "N", "N", "Al", "Al", "Al", "Al", "Al", "Al", "Al", "N", "N", "N", "N", "N", "N", "N", "Ba", "Ba", "Ba", "Ba", "Ba", "Ba", "Ba", "Ba", "Ba", "Ba", "Ba", "Ba", "Ba"], "cartesian_positions_angstrom": [[-0.868, 1.285, -13.511], [-0.294, 5.73, -12.943], [-4.52, 7.646, -12.941], [-3.115, 5.373, -10.449], [-1.559, 8.063, -10.449], [1.553, 2.687, -10.468], [-3.089, 10.724, -10.416], [-1.57, 2.719, -10.417], [3.11, 3.587, -9.725], [-1.572, 6.279, -9.647], [-4.664, 6.256, -9.643], [1.524, 0.921, -9.633], [0.008, 3.545, -9.631], [-3.083, 3.613, -9.616], [-3.068, 8.968, -9.614], [0.012, 5.366, -9.602], [-4.662, 8.083, -9.598], [3.094, 3.578, -7.836], [-1.623, 6.318, -7.746], [-4.656, 6.193, -7.744], [1.482, 0.944, -7.738], [0.007, 3.5, -7.737], [-3.027, 3.618, -7.727], [-3.038, 9.017, -7.726], [-4.661, 8.066, -7.286], [-0.003, 5.378, -7.286], [-1.545, 2.66, -7.148], [-0.021, 0.021, -7.147], [1.57, 2.698, -7.142], [-3.102, 5.379, -7.122], [-1.55, 8.07, -7.122], [-4.662, 8.07, -5.304], [-3.104, 5.379, -5.238], [-1.552, 8.07, -5.238], [-1.55, 2.676, -5.257], [-0.001, 5.376, -5.304], [-0.01, 0.009, -5.256], [1.564, 2.696, -5.254], [1.56, 0.892, -4.698], [-4.658, 6.289, -4.69], [-3.118, 8.963, -4.698], [-3.114, 3.577, -4.698], [-1.541, 6.27, -4.69], [3.107, 3.587, -4.665], [0.0, 3.594, -4.698], [1.553, 0.897, -2.781], [-4.659, 6.276, -2.781], [-3.106, 8.966, -2.781], [-3.106, 3.586, -2.781], [-1.553, 6.276, -2.781], [3.106, 3.586, -2.781], [0.0, 3.586, -2.781], [-4.659, 8.069, -2.193], [-3.106, 5.38, -2.193], [-1.553, 8.069, -2.193], [-1.553, 2.69, -2.193], [0.0, 5.38, -2.193], [0.0, 0.0, -2.193], [1.553, 2.69, -2.193], [-4.659, 8.069, -0.294], [-3.106, 5.38, -0.294], [-1.553, 8.069, -0.294], [-1.553, 2.69, -0.294], [0.0, 5.38, -0.294], [0.0, 0.0, -0.294], [1.553, 2.69, -0.294], [1.553, 0.897, 0.294], [-4.659, 6.276, 0.294], [-3.106, 8.966, 0.294], [-3.106, 3.586, 0.294], [-1.553, 6.276, 0.294], [3.106, 3.586, 0.294], [0.0, 3.586, 0.294], [1.553, 0.897, 2.193], [-4.659, 6.276, 2.193], [-3.106, 8.966, 2.193], [-3.106, 3.586, 2.193], [-1.553, 6.276, 2.193], [3.106, 3.586, 2.193], [0.0, 3.586, 2.193], [-4.659, 8.069, 2.781], [-3.106, 5.38, 2.781], [-1.553, 8.069, 2.781], [-1.553, 2.69, 2.781], [0.0, 5.38, 2.781], [0.0, 0.0, 2.781], [1.553, 2.69, 2.781], [-4.661, 8.072, 4.69], [-3.106, 5.376, 4.688], [-1.555, 8.071, 4.688], [-1.55, 2.686, 4.69], [0.001, 5.376, 4.69], [-0.001, 0.004, 4.69], [1.554, 2.69, 4.698], [1.551, 0.896, 5.274], [-4.659, 6.276, 5.256], [-3.108, 8.972, 5.262], [-3.102, 3.58, 5.263], [-1.552, 6.275, 5.256], [3.107, 3.587, 5.279], [-0.001, 3.585, 5.274], [-4.661, 6.274, 7.16], [-1.554, 6.274, 7.16], [-3.112, 8.979, 7.17], [-3.096, 3.574, 7.171], [-0.002, 3.585, 7.188], [-6.214, 8.964, 7.189], [3.112, 3.589, 7.198], [-1.563, 8.07, 7.714], [-3.108, 5.369, 7.716], [-4.652, 8.066, 7.736], [0.002, 5.386, 7.739], [1.554, 2.69, 7.755], [0.001, 0.002, 7.781], [-1.549, 2.689, 7.781], [-1.582, 8.042, 9.607], [-3.144, 5.369, 9.61], [-4.633, 8.031, 9.64], [-0.016, 5.421, 9.644], [1.536, 2.678, 9.654], [-1.512, 2.698, 9.712], [0.029, 0.027, 9.715], [-4.68, 6.244, 10.225], [-1.589, 6.274, 10.23], [-6.159, 8.954, 10.278], [-3.095, 8.969, 10.302], [-3.093, 3.593, 10.305], [0.017, 3.637, 10.285], [3.084, 3.572, 10.328], [1.419, 4.528, 12.311], [-4.675, 9.682, 12.311], [-2.154, 5.191, 12.497], [-5.867, 6.214, 12.521], [0.494, 6.165, 16.512], [-0.007, 1.65, 16.357], [-3.605, 7.866, 16.514], [-1.812, 4.768, 19.994], [2.329, 2.963, 19.928], [-5.959, 6.556, 20.013], [0.53, 6.124, 23.41], [0.016, 1.627, 23.549], [-3.606, 7.928, 23.619]]}}, {"contact_face": "(211)", "contact_strains_percent": [-0.7, -6.3], "area_angstrom2": 58.5, "formula": "Al63Ba14N63", "electron_barrier_eV": 3.19, "hole_barrier_eV": 2.41, "interface_energy_J_per_m2": 1.55, "rough_electron_barrier_at_the_opposite_face_eV": 1.85, "k_mesh": [4, 4, 1], "largest_force_eV_per_angstrom": 0.191, "relaxation_settled": false, "thickest_mixed_layer_angstrom": 1.2, "contact_atoms": 14, "contact_atoms_over_3.6_angstrom_from_the_semiconductors": 6, "structure_from_the_learned_potential": {"lattice_angstrom": [[6.212, 5.38, 0.0], [-7.765, 2.69, 0.0], [-4.225, 0.35, 37.538]], "species": ["Ba", "Ba", "Al", "Ba", "Al", "Al", "Al", "Al", "Al", "N", "N", "N", "N", "N", "N", "Al", "N", "Al", "Al", "Al", "Al", "Al", "Al", "Al", "N", "N", "N", "N", "N", "N", "N", "Al", "Al", "Al", "Al", "Al", "Al", "Al", "N", "N", "N", "N", "N", "N", "N", "Al", "Al", "Al", "Al", "Al", "Al", "Al", "N", "N", "N", "N", "N", "N", "N", "Al", "Al", "Al", "Al", "Al", "Al", "Al", "N", "N", "N", "N", "N", "N", "N", "Al", "Al", "Al", "Al", "Al", "Al", "Al", "N", "N", "N", "N", "N", "N", "N", "Al", "Al", "Al", "Al", "Al", "Al", "Al", "N", "N", "N", "N", "N", "N", "N", "Al", "Al", "Al", "Al", "Al", "Al", "Al", "N", "N", "N", "N", "N", "N", "N", "Al", "Al", "Al", "Al", "Al", "Al", "Al", "N", "N", "N", "N", "N", "N", "N", "Ba", "Ba", "Ba", "Ba", "Ba", "Ba", "Ba", "Ba", "Ba", "Ba", "Ba"], "cartesian_positions_angstrom": [[-2.352, 7.748, -18.29], [0.634, 2.413, -12.784], [-3.111, 2.038, -12.592], [-3.094, 5.311, -11.392], [3.106, 5.495, -10.322], [-4.605, 2.638, -10.297], [-1.515, 8.049, -10.307], [-1.683, 2.596, -10.22], [0.031, 5.374, -9.674], [-6.185, 3.59, -9.735], [-0.088, 3.54, -9.7], [2.991, 3.739, -9.715], [-1.446, 6.348, -9.659], [1.571, 6.289, -9.585], [-1.486, 0.833, -9.625], [1.547, 2.717, -9.536], [-3.141, 3.488, -9.58], [-1.616, 6.306, -7.787], [3.205, 3.658, -7.82], [-3.127, 3.603, -7.76], [1.629, 6.304, -7.688], [-6.203, 3.476, -7.742], [-1.536, 0.893, -7.736], [-0.094, 3.553, -7.65], [1.562, 2.673, -7.374], [-0.001, 5.38, -7.277], [-3.11, 5.386, -7.163], [-1.551, 8.063, -7.143], [3.14, 5.387, -7.132], [-4.657, 2.691, -7.122], [-1.594, 2.67, -7.126], [-4.655, 2.695, -5.232], [-3.102, 5.378, -5.263], [-1.573, 2.678, -5.232], [-0.002, 5.39, -5.278], [-0.002, -0.004, -5.244], [1.57, 2.686, -5.292], [3.115, 5.374, -5.241], [-6.216, 3.601, -4.705], [3.099, 3.576, -4.703], [-3.108, 3.59, -4.674], [-1.545, 6.269, -4.696], [-1.551, 0.889, -4.672], [0.012, 3.584, -4.745], [1.547, 6.27, -4.702], [-6.212, 3.586, -2.781], [3.106, 3.586, -2.781], [-3.106, 3.586, -2.781], [-1.553, 6.276, -2.781], [-1.553, 0.897, -2.781], [0.0, 3.586, -2.781], [1.553, 6.276, -2.781], [-4.659, 2.69, -2.193], [-3.106, 5.38, -2.193], [-1.553, 2.69, -2.193], [0.0, 5.38, -2.193], [0.0, 0.0, -2.193], [1.553, 2.69, -2.193], [3.106, 5.38, -2.193], [-4.659, 2.69, -0.294], [-3.106, 5.38, -0.294], [-1.553, 2.69, -0.294], [0.0, 5.38, -0.294], [0.0, 0.0, -0.294], [1.553, 2.69, -0.294], [3.106, 5.38, -0.294], [-6.212, 3.586, 0.294], [3.106, 3.586, 0.294], [-3.106, 3.586, 0.294], [-1.553, 6.276, 0.294], [-1.553, 0.897, 0.294], [0.0, 3.586, 0.294], [1.553, 6.276, 0.294], [-6.212, 3.586, 2.193], [3.106, 3.586, 2.193], [-3.106, 3.586, 2.193], [-1.553, 6.276, 2.193], [-1.553, 0.897, 2.193], [0.0, 3.586, 2.193], [1.553, 6.276, 2.193], [-4.659, 2.69, 2.781], [-3.106, 5.38, 2.781], [-1.553, 2.69, 2.781], [0.0, 5.38, 2.781], [0.0, 0.0, 2.781], [1.553, 2.69, 2.781], [3.106, 5.38, 2.781], [-4.659, 2.686, 4.681], [-3.104, 5.38, 4.676], [-1.555, 2.688, 4.677], [0.001, 5.379, 4.682], [0.002, -0.0, 4.682], [1.559, 2.69, 4.675], [3.106, 5.376, 4.675], [-6.209, 3.591, 5.278], [3.11, 3.586, 5.283], [-3.108, 3.588, 5.271], [-1.556, 6.274, 5.278], [-1.558, 0.892, 5.269], [0.003, 3.581, 5.264], [1.558, 6.27, 5.28], [0.01, 3.584, 7.149], [-3.116, 3.593, 7.159], [-1.556, 0.886, 7.156], [-1.566, 6.274, 7.177], [3.106, 3.585, 7.18], [-6.202, 3.591, 7.175], [1.562, 6.264, 7.18], [-1.554, 2.69, 7.725], [-0.006, 5.37, 7.739], [-4.65, 2.68, 7.754], [0.001, 0.008, 7.739], [3.119, 5.368, 7.793], [-3.12, 5.374, 7.794], [1.554, 2.7, 7.786], [-1.542, 2.7, 9.58], [-0.046, 5.387, 9.621], [-7.729, 2.727, 9.623], [-4.649, 2.639, 9.649], [-3.116, 5.35, 9.703], [3.139, 5.373, 9.708], [1.532, 2.706, 9.69], [1.542, 6.246, 10.258], [-1.566, 6.298, 10.232], [-6.189, 3.585, 10.268], [-0.024, 3.599, 10.328], [-1.52, 0.91, 10.321], [-3.109, 3.549, 10.345], [3.104, 3.574, 10.462], [-2.381, 7.107, 12.428], [1.249, 4.939, 12.354], [-4.978, 4.159, 12.395], [-1.714, 2.522, 12.415], [-6.349, 3.604, 16.982], [-6.426, 3.736, 21.879], [-1.744, 4.304, 16.202], [-2.351, 2.961, 20.554], [-4.596, 7.829, 16.336], [-6.064, -0.122, 23.328], [-9.905, 1.784, 22.881]]}, "structure_relaxed_in_r2scan": {"lattice_angstrom": [[6.212, 5.38, 0.0], [-7.765, 2.69, 0.0], [-4.413, -0.12, 37.646]], "species": ["Ba", "Ba", "Al", "Ba", "Al", "Al", "Al", "Al", "Al", "N", "N", "N", "N", "N", "N", "Al", "N", "Al", "Al", "Al", "Al", "Al", "Al", "Al", "N", "N", "N", "N", "N", "N", "N", "Al", "Al", "Al", "Al", "Al", "Al", "Al", "N", "N", "N", "N", "N", "N", "N", "Al", "Al", "Al", "Al", "Al", "Al", "Al", "N", "N", "N", "N", "N", "N", "N", "Al", "Al", "Al", "Al", "Al", "Al", "Al", "N", "N", "N", "N", "N", "N", "N", "Al", "Al", "Al", "Al", "Al", "Al", "Al", "N", "N", "N", "N", "N", "N", "N", "Al", "Al", "Al", "Al", "Al", "Al", "Al", "N", "N", "N", "N", "N", "N", "N", "Al", "Al", "Al", "Al", "Al", "Al", "Al", "N", "N", "N", "N", "N", "N", "N", "Al", "Al", "Al", "Al", "Al", "Al", "Al", "N", "N", "N", "N", "N", "N", "N", "Ba", "Ba", "Ba", "Ba", "Ba", "Ba", "Ba", "Ba", "Ba", "Ba", "Ba"], "cartesian_positions_angstrom": [[-1.294, 7.73, -17.633], [0.613, 1.948, -13.331], [-2.905, 2.104, -12.619], [-3.147, 5.34, -11.42], [3.103, 5.479, -10.336], [-4.613, 2.65, -10.319], [-1.534, 8.047, -10.34], [-1.623, 2.628, -10.264], [0.004, 5.367, -9.81], [-6.187, 3.592, -9.721], [-0.077, 3.552, -9.622], [3.004, 3.738, -9.684], [-1.467, 6.341, -9.649], [1.551, 6.281, -9.63], [-1.508, 0.858, -9.64], [1.546, 2.724, -9.692], [-3.124, 3.468, -9.614], [-1.599, 6.295, -7.79], [3.179, 3.641, -7.815], [-3.122, 3.599, -7.794], [1.597, 6.292, -7.722], [-6.207, 3.508, -7.76], [-1.546, 0.898, -7.757], [-0.07, 3.568, -7.668], [1.563, 2.677, -7.294], [-0.003, 5.383, -7.208], [-3.11, 5.385, -7.162], [-1.556, 8.069, -7.151], [3.124, 5.39, -7.141], [-4.661, 2.688, -7.143], [-1.585, 2.678, -7.13], [-4.656, 2.694, -5.256], [-3.106, 5.378, -5.272], [-1.568, 2.682, -5.248], [-0.003, 5.387, -5.276], [-0.002, -0.001, -5.259], [1.565, 2.685, -5.304], [3.111, 5.378, -5.255], [-6.213, 3.596, -4.692], [3.1, 3.58, -4.692], [-3.108, 3.59, -4.671], [-1.551, 6.274, -4.683], [-1.552, 0.892, -4.668], [0.01, 3.584, -4.714], [1.55, 6.275, -4.686], [-6.212, 3.586, -2.781], [3.106, 3.586, -2.781], [-3.106, 3.586, -2.781], [-1.553, 6.276, -2.781], [-1.553, 0.897, -2.781], [0.0, 3.586, -2.781], [1.553, 6.276, -2.781], [-4.659, 2.69, -2.193], [-3.106, 5.38, -2.193], [-1.553, 2.69, -2.193], [0.0, 5.38, -2.193], [0.0, 0.0, -2.193], [1.553, 2.69, -2.193], [3.106, 5.38, -2.193], [-4.659, 2.69, -0.294], [-3.106, 5.38, -0.294], [-1.553, 2.69, -0.294], [0.0, 5.38, -0.294], [0.0, 0.0, -0.294], [1.553, 2.69, -0.294], [3.106, 5.38, -0.294], [-6.212, 3.586, 0.294], [3.106, 3.586, 0.294], [-3.106, 3.586, 0.294], [-1.553, 6.276, 0.294], [-1.553, 0.897, 0.294], [0.0, 3.586, 0.294], [1.553, 6.276, 0.294], [-6.212, 3.586, 2.193], [3.106, 3.586, 2.193], [-3.106, 3.586, 2.193], [-1.553, 6.276, 2.193], [-1.553, 0.897, 2.193], [0.0, 3.586, 2.193], [1.553, 6.276, 2.193], [-4.659, 2.69, 2.781], [-3.106, 5.38, 2.781], [-1.553, 2.69, 2.781], [0.0, 5.38, 2.781], [0.0, 0.0, 2.781], [1.553, 2.69, 2.781], [3.106, 5.38, 2.781], [-4.657, 2.688, 4.689], [-3.104, 5.382, 4.684], [-1.55, 2.689, 4.683], [0.001, 5.38, 4.69], [0.004, -0.0, 4.69], [1.557, 2.689, 4.682], [3.106, 5.377, 4.683], [-6.208, 3.59, 5.271], [3.108, 3.586, 5.272], [-3.102, 3.589, 5.26], [-1.555, 6.276, 5.273], [-1.554, 0.895, 5.261], [0.005, 3.582, 5.263], [1.558, 6.272, 5.271], [0.013, 3.585, 7.164], [-3.107, 3.59, 7.158], [-1.549, 0.889, 7.161], [-1.56, 6.277, 7.186], [3.108, 3.585, 7.179], [-6.202, 3.597, 7.181], [1.562, 6.263, 7.182], [-1.549, 2.689, 7.725], [-0.003, 5.371, 7.734], [-4.648, 2.684, 7.731], [0.006, 0.011, 7.735], [3.125, 5.369, 7.773], [-3.117, 5.371, 7.769], [1.56, 2.702, 7.783], [-1.56, 2.695, 9.599], [-0.038, 5.385, 9.632], [-7.727, 2.725, 9.636], [-4.641, 2.642, 9.625], [-3.116, 5.346, 9.686], [3.15, 5.383, 9.69], [1.55, 2.705, 9.709], [1.551, 6.25, 10.219], [-1.564, 6.293, 10.204], [-6.18, 3.584, 10.241], [-0.017, 3.6, 10.315], [-1.518, 0.912, 10.31], [-3.104, 3.554, 10.308], [3.119, 3.587, 10.416], [-2.519, 6.998, 12.396], [1.403, 4.995, 12.378], [-4.905, 3.876, 12.427], [-1.322, 2.589, 12.499], [-6.192, 4.71, 16.742], [-7.516, 3.016, 21.333], [-1.514, 5.776, 16.616], [-3.014, 3.777, 20.112], [-4.556, 9.163, 16.337], [-6.468, -0.703, 23.306], [-10.131, 0.687, 24.131]]}}], "notes_on_the_results": {"notes": ["the relaxation of cell 4 stopped before it had settled, so those values aren't a fully relaxed interface's", "in cell 4 the thin contact has sheared, changed its structure or lost its order, as most atoms in its middle have left its crystal's sites, and the interface energy includes what that gained"]}, "run_times": ["structure search with the learned potential PET-MAD, 5 runs (96 to 184 atoms): 413 to 709 s each on 16 vCPUs (AMD EPYC, Intel Xeon).", "r²SCAN relaxation in our DFT code, 4 runs (140 to 184 atoms): 473 to 1,229 s each on 16 vCPUs (Intel Xeon).", "r²SCAN single point in our DFT code (166 atoms): 707 s on 16 vCPUs (Intel Xeon).", "r²SCAN single point in our DFT code, 3 runs (140 to 184 atoms): 85 to 243 s each on 16 vCPUs (AMD EPYC, Intel Xeon)."]}